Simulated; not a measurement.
{"formula": "EuWO4", "space_group": "I4_1/a", "property": "relaxed structure and ground state", "method": {"name": "B3LYP", "program": "our DFT code", "in_general": "The crystal is relaxed with density functional theory in our DFT code, a plane-wave PAW code, using B3LYP, a hybrid functional that was fitted to molecules, with a fifth of exact exchange, with spin. DFT starts from a learned potential's guess (PET-MAD or PET-OMat) where that lies near the starting structure, and from the starting structure too where the guess goes far. A few collinear magnetic orders are tried wherever a moment survives, and the relaxation keeps the starting symmetry unless such an order lowers it. All this is at 0 K, for perfectly ordered crystals, without zero-point energy, spin–orbit coupling, a Hubbard U or long-range dispersion forces. Here r²SCAN relaxes each crystal first and searches its magnetic orders. B3LYP then relaxes it again on a coarser k-mesh, and its energy is corrected to the usual mesh by the change that r²SCAN shows between the two. In HSE06, where we tested it, that leaves an error of about 2 meV per atom in an insulator, and up to 20 in a metal. Where both functionals give a crystal no moments and a gap of over 0.15 eV, and r²SCAN shows that the coarser mesh displaces its structure, that is corrected in the same way.", "caveats": ["With divalent europium a hybrid's gap can depend on the code. In HSE06, on the same structures of 18 such crystals, VASP's gap was 6 to about 75% narrower than that of our DFT code, with a median of 13%. The difference was mostly about 0.2 eV, so it matters most in narrow gaps. Our DFT code is probably nearer to HSE06's own result, since its all-electron and PAW gaps agreed within 3% in three such crystals, though no independent code has confirmed that."]}, "notes": ["Eu's 4f electrons are in the valence. Functionals often place such levels poorly, and we haven't tested B3LYP on them."], "values": {"volume_Å3_per_atom": 15.26, "density_g_per_cm3": 7.25, "formation_energy_eV_per_atom": -2.874, "band_gap_eV": 2.26, "least_direct_gap_eV": 2.26, "magnetic_order": "ferromagnetic", "net_spin_moment_μB_per_formula_unit": 7.0, "largest_atomic_spin_moment_μB": 6.8}, "structure": {"origin_choice": 2, "cell": {"a": 5.495, "c": 12.127}, "sites": [["Eu", "4a", 0, 0.25, 0.125], ["W", "4b", 0, 0.25, 0.625], ["O", "16f", 0.1366, 0.0146, 0.7062]], "relaxed_in": "B3LYP", "starting_structure": "a calculated one from the Open Quantum Materials Database", "before_relaxation": {"space_group": "I4_1/a", "origin_choice": 2, "cell": {"a": 5.283, "c": 11.446}, "sites": [["Eu", "4a", 0, 0.25, 0.125], ["W", "4b", 0, 0.25, 0.625], ["O", "16f", 0.154, 0.0097, 0.7117]]}}, "notes_on_the_results": {"notes": ["Relaxed EuWO₄: space group I4_1/a, 12 atoms in the primitive cell, 15.26 Å³ per atom, 7.25 g/cm³", "Neighbours: Eu has 8 O (4 at 2.62 and 4 at 2.66 Å) [EuO₈ triangular dodecahedron]. W has 4 O at 1.79 Å [WO₄ tetrahedron]. O has 1 W at 1.79 Å and 2 Eu at 2.62 and 2.66 Å. The shortest Eu–W distance is 3.89 Å.", "Formation energy: −2.874 eV per atom, from distorted bcc Eu (space group Cmme, antiferromagnetic in the lowest state that our search found in B3LYP), bcc W (space group Im-3m) and O₂ molecules.", "Magnetism: ferromagnetic, with a net moment of 7.00 μB per formula unit (μ₀M = 0.891 T). The moments within atomic spheres, whose radii are about 0.4 of each atom's shortest bond and so grow with it, are Eu 6.80 μB. r²SCAN searched the magnetic orders from six collinear starts, and its best with opposed spins was then relaxed in B3LYP, as were parallel spins. In B3LYP it lies 0.1 meV per Eu below them, which is too little to rank them. In r²SCAN itself, the best order with opposed spins lies 4.7 meV per Eu above parallel spins.", "r²SCAN had relaxed the crystal to 14.15 Å³ per atom.", "Band gap (B3LYP): 2.26 eV, direct, at Γ. Both edges belong to the majority spin. The valence bands are as high at the zone-boundary point k = (0.5, 0.5, 0), to within 0.01 eV. On this structure r²SCAN's gap is 0.45 eV, and direct. Here k is in the reciprocal axes of the conventional cell."]}, "run_times": {"this_calculation": ["The learned potential PET-OMat, first guess at the structure, which DFT may not use (12 atoms): 13 s on 4 vCPUs (AMD EPYC).", "Our DFT code, r²SCAN single point, 7 runs (12 atoms, spin-polarised): from 13 s (75 k-points, light settings) to 52 s (200 k-points) on 4 vCPUs, summing to 3.4 min.", "Our DFT code, r²SCAN single point, 8 runs (spin-polarised): from 14 s (24 atoms, 64 k-points, light settings) to 73 s (24 atoms, 100 k-points) on 16 vCPUs, summing to 3.9 min.", "Our DFT code, r²SCAN relaxation (12 atoms, 128 k-points, spin-polarised, 6 steps): 29 s on 16 vCPUs (AMD EPYC).", "Our DFT code, B3LYP single point, 5 runs (spin-polarised): from 90 s (12 atoms, 4×4×4 k-mesh) to 8.8 min (24 atoms, 32 k-points) on 16 vCPUs, summing to 23 min.", "Our DFT code, PBEsol+U single point, 2 runs (spin-polarised): 7 s (12 atoms, 16 k-points) and 16 s (24 atoms, 8 k-points) on 4 vCPUs (Intel Xeon).", "Our DFT code, B3LYP relaxation, 2 runs (spin-polarised, 6 steps): 5.1 min (12 atoms, 4×4×4 k-mesh) and 29 min (24 atoms, 32 k-points) on 16 vCPUs (AMD EPYC).", "Our DFT code, r²SCAN single point with band energies, 2 runs (12 atoms, 200 k-points, spin-polarised): 25 s (bands at 18 k-points) and 29 s (bands at 97 k-points) on 16 vCPUs (Intel Xeon).", "Our DFT code, B3LYP single point with band energies (12 atoms, 4×4×4 k-mesh, bands at 2 k-points, spin-polarised): 1.7 min on 16 vCPUs (Intel Xeon).", "Together these used 17 vCPU-hours."]}}